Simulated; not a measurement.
{"formula": "Cu2CdGeTe3S", "space_group": "Cm", "property": "point defect", "of": {"defect": "Dy on Cd's site"}, "method": {"name": "r²SCAN+rVV10 supercell at one k-point, searched from several starting structures in PBEsol, corrected for its size, and set against HSE06's band edges, with the 4f electrons of Dy held in the core, as many as Dy³⁺ has", "program": "VASP 6.6.1, with our DFT code for the band edges and the permittivity, and pydefect 0.10.1 for the correction", "known_error": "This sort of defect wasn't checked systematically, but donors' levels deeper than 0.1 eV were 0.4 eV from measured ones on average, and anion vacancies' 0.6 eV; any level at which the 4f shell of Dy gains or loses an electron is missing, and so is any charge that needs one; formation energies were 0.5 eV off for Schottky and Frenkel pairs, nearly all in halides, and a like calculation of neutral oxygen vacancies was 0.8 eV off."}, "notes": ["Charges from +1 to −1 were calculated, in a supercell of 48 atoms whose images lie 11.0 Å apart. There, at one mean-value k-point, away from Γ, VASP relaxed eleven defect structures with PBEsol, and then, with r²SCAN+rVV10, the best at each charge that the defect held. A relaxation stops, often at its first step in the second functional, once it is predicted to gain under 4 meV more in the first or 8 meV in the second, and that gain is counted. One that runs out of steps may have up to 50 meV left. The size correction (after Kumagai and Oba) uses a static permittivity of 12.4 to 13.9 by axis, from our DFT code's perturbation theory with r²SCAN. That functional gives this crystal a direct gap of only 0.28 eV, so the permittivity is a rough one, from a coarse k-mesh that avoids the points of high symmetry.", "Only the nearest neighbours are listed, so longer bonds may be left out.", "The remaining notes are on the crystal's structure and ground state.", "The ground state's two gaps alone don't show whether spin–orbit coupling has inverted the bands.", "r²SCAN+rVV10 puts Cu's and Ag's filled d levels too high, so such a compound's gap is typically 0.6 to 1.1 eV too narrow, and can close."], "caution": "Some of these results are doubtful; see the notes after them.", "values": {"host_band_gap_eV": 0.76, "stable_charges": [1, 0], "transition_levels": [{"charges": "+1/0", "above_valence_band_eV": 0.74, "below_conduction_band_eV": 0.02, "kind": "shallow donor"}], "formation_energy_with_fermi_level_at_valence_band_top_eV": {"+1": 1.62, "0": 2.35, "-1": 3.47}, "formation_energy_with_fermi_level_in_mid_gap_eV": 1.99, "growth_for_these_energies": {"favours_the_defect": "most", "chemical_potentials_from_elements_at_0_K_eV": {"Dy": -5.02, "Cd": -0.9}, "in_equilibrium_with": ["the phases into which the crystal would decompose, in its place", "elemental Ge", "solid CdTe from the Materials Project", "solid GeTe from Alexandria", "solid Cu₅Ge₂S₇ (structure by analogy)", "solid Cu₃GeTe₄ (structure by analogy)", "solid Dy₃CuGeS₇ from the Materials Project"]}}, "structure": {"cell": {"a": 8.445, "b": 8.477, "c": 7.086, "beta": 125.56}, "sites": [["Cu", "4b", 0, 0.2242, 0], ["Cd", "2a", 0.4713, 0, 0.4572], ["Ge", "2a", 0.0076, 0, 0.4664], ["Te", "2a", 0.6253, 0, 0.1921], ["Te", "4b", 0.1309, 0.2377, 0.7524], ["S", "2a", 0.0962, 0, 0.2144]], "relaxed_in": "r²SCAN+rVV10", "starting_structure": "a calculated one from the Open Quantum Materials Database"}, "ground_state": {"method": "r²SCAN+rVV10", "program": "our DFT code", "energy_above_hull_meV_per_atom": 34, "magnetic_order": "none"}, "notes_on_the_results": {"notes": ["Aligned by the mean electrostatic potential, HSE06's valence-band top lies 0.43 eV below r²SCAN+rVV10's, and its conduction-band bottom 0.12 eV above r²SCAN+rVV10's, whose gap is 0.21 eV with the supercell's settings. These values leave out spin–orbit coupling, which narrows the ground state's gap by 0.08 eV. Unless it is said below, a deep level stays put while those edges move, so its depth changes by that edge's shift.", "The level (+1/0) is shallow: no deeper state of its electron was found by a search that began in PBEsol, and a hydrogen-like model with a calculated band mass of 0.23 free-electron masses binds it by roughly 0.018 eV. No negative state was found to be stable in the gap (though the crossing (+1/−1) lies only 0.17 eV inside the conduction band).", "At a charge of +1, it has 1 S at 2.59 Å and 3 Te at 2.92 to 3.10 Å, where Cd had 1 S at 2.58 Å and 3 Te at 2.80 to 2.84 Å, and lies 1.0 Å off the site.", "At a charge of −1 it or the atoms near it can rearrange, but the best such structure that was found misses being stable by 0.36 eV where it comes nearest: it has 1 S at 2.64 Å, 3 Te at 2.85 to 3.21 Å and 1 Ge at 2.99 Å, where Cd had 1 S at 2.58 Å and 3 Te at 2.80 to 2.84 Å, and lies 1.0 Å off the site.", "These energies put the crystal 34 meV per atom above its competing phases of other formulas, so it is taken as level with them, which narrows the chemical potentials' range or fixes them.", "The 4f electrons of Dy are held in the core, so any band edge, level or trapping that they would bring is left out. At a charge of −1 the extra electrons spread widely from each of the search's usual starting structures that settled in PBEsol, whose conduction band lies too low. So four distorted starting structures were relaxed again at a k-point where that band lies 0.17 eV higher. The lowest structure that kept those electrons localised was relaxed in r²SCAN+rVV10 at the usual k-point, and kept them there too."]}, "run_times": {"this_property": ["Our DFT code, r²SCAN single point, 2 runs (8 atoms): 8 s (48 k-points) and 20 s (200 k-points) on 4 vCPUs (AMD EPYC).", "Our DFT code, r²SCAN single point with band energies (8 atoms, 120 k-points, bands at 172 k-points): 15 s on 16 vCPUs (AMD EPYC).", "Our DFT code, r²SCAN single point with band energies, 2 runs (8 atoms): 13 s (120 k-points, bands at 10 k-points) and 16 s (100 k-points, bands at 4 k-points) on 4 vCPUs.", "Our DFT code, HSE06 single point with band energies, 2 runs (8 atoms, 75 k-points): 62 s (bands at 3 k-points) and 2.4 min (bands at 5 k-points) on 16 vCPUs.", "Our DFT code, HSE06 single point (8 atoms, 75 k-points): 70 s on 16 vCPUs (AMD EPYC).", "Our DFT code, r²SCAN DFPT permittivity and Born charges with their ground state (8 atoms, 45 k-points): 10 min on 4 vCPUs (Intel Xeon 6975P-C).", "Our DFT code, r²SCAN DFPT Γ-point phonons with their ground state (8 atoms, 45 k-points): 47 min on 4 vCPUs (Intel Xeon 6975P-C).", "pydefect, finite-size charge corrections, 11 runs: 2 to 3 s each on 4 vCPUs (AMD EPYC), summing to 27 s.", "Its runs, timed or not, include those on the perfect crystal, and any on an element, but not those behind its hull of competing phases."]}}